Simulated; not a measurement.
{"formula": "LiCr5Se8", "space_group": "Cm", "property": "refractive index and optical absorption", "method": {"name": "r²SCAN by independent particles, moved to HSE06's gap, without excitons, local fields, phonons or spin–orbit coupling", "program": "dft", "known_error": "We have no test on magnets, and in our tests on 54 other crystals with direct gaps over 1.2 eV, it missed the refractive index measured below the gap by 3% on average."}, "notes": ["In a magnet one shift for all transitions is crude, and those within an ion's own shell, which colour many such crystals, are missing.", "HSE06 can open a false gap in a magnetic chalcogenide, pnictide or intermetallic compound of V, Cr, Fe, Co or Ni that is really a metal, or make a real gap far too wide: in one of our tests three times the measured one.", "The onsets share the error of HSE06's gap. In our tests on 44 magnetic insulators of 3d metals, HSE06 missed the measured gap, mostly an edge of absorption, by 0.7 eV on average, and was usually too wide.", "Coordinates of k are in the reciprocal axes of the conventional cell.", "The remaining notes are on the crystal's structure and ground state.", "r²SCAN can choose the wrong magnetic order, or give one to a crystal that really has none."], "caution": "The crystal's structure or ground state is in some doubt; see the notes after the results.", "structure": {"cell": {"a": 19.112, "b": 3.648, "c": 9.212, "beta": 105.38}, "sites": [["Li", "2a", 0, 0, 0], ["Cr", "2a", 0.0394, 0, 0.3369], ["Cr", "2a", 0.0847, 0, 0.6882], ["Cr", "2a", 0.3781, 0, 0.3548], ["Cr", "2a", 0.6764, 0, 0.0186], ["Cr", "2a", 0.7226, 0, 0.3786], ["Se", "2a", 0.1408, 0, 0.197], ["Se", "2a", 0.2081, 0, 0.864], ["Se", "2a", 0.2954, 0, 0.5262], ["Se", "2a", 0.465, 0, 0.1817], ["Se", "2a", 0.5508, 0, 0.843], ["Se", "2a", 0.6194, 0, 0.5142], ["Se", "2a", 0.8025, 0, 0.2032], ["Se", "2a", 0.9559, 0, 0.5034]], "relaxed_in": "r²SCAN", "starting_structure": "a calculated one from the Alexandria database"}, "values": {"refractive_index_at_long_wavelengths": 3.24, "electronic_permittivity": 10.5, "refractive_index_at_589_nm": 3.37, "refractive_index_at_589_nm_by_polarisation": {"at 19° from c": 3.11, "along b": 3.42, "at 35° from a": 3.58}, "birefringence_at_long_wavelengths": 0.182, "birefringence_at_589_nm": 0.469, "abbe_number": null, "onset_of_direct_absorption_at_1_per_μm_eV": 1.21, "onset_above_band_gap_eV": 0.19, "onset_of_direct_absorption_at_10_per_μm_eV": 1.55, "direct_absorption_at_589_nm_per_μm": 29, "efficiency_of_an_ideal_solar_cell_0.5_μm_thick_by_direct_absorption_percent": 26.5}, "ground_state": {"method": "r²SCAN", "program": "dft", "energy_above_hull_meV_per_atom": 25, "magnetic_order": "ferromagnetic", "kind_of_order_is_decided_in_this_method": false}, "notes_on_the_results": {"notes": ["Every transition is moved up by 0.43 eV, which makes the least direct gap 1.18 eV, as in HSE06. The band gap in HSE06 is 1.02 eV, and without phonons nothing is absorbed between the two.", "The transition across r²SCAN's least direct gap, at a point near k = (0, 0.14, 0), is weak: its Kane energy 2|p|²/m is 0.11 eV, as a mean over polarisations. The first transition at that point whose mean Kane energy is 1 eV or more lies 0.98 eV higher.", "The polarisations' onsets lie close together: their spread, from where one reaches 1 per μm to where all do, is 0.06 eV.", "Up to 8 eV, the mean ε₂, smoothed by 0.1 eV, has peaks of 8.9 at 2.0 eV and 9.3 at 3.0 eV.", "Light of 589 nm lies above the direct gap, so the index there is the real part of a complex one, which we haven't tested and which can change fast with the wavelength. The mean index doesn't rise from 656 nm to 486, where it is 3.75 and 3.01, so it has no Abbe number.", "Sunlight (AM1.5G) offers 47.0 mA/cm² above the band gap of 1.02 eV, of which a film 500 nm thick on a mirror, with no reflection at its front, absorbs 39.6 by direct transitions. With only the radiative loss of a perfect absorber with that gap, a film's efficiency would be 26.5%.", "The remaining notes are on the crystal's structure and ground state.", "The magnetic order is undecided, since the lowest states are too close to rank with confidence.", "The gap depends on the order: in r²SCAN and on the same k-points, another state, with opposed spins and no net moment, has a gap that is 0.28 eV wider.", "Without a U, the gap in r²SCAN of a compound with moments on an open d shell can be several times too narrow."]}, "run_times": {"this_property": ["HSE06 single point with band energies, 2 runs (14 atoms, 36 k-points, bands at 8 k-points, spin-polarised): 90 s to 3.3 min each on 16 vCPUs (Intel Xeon).", "PBEsol+U single point, 6 runs (14 atoms, 10 k-points, spin-polarised): 11 to 41 s each on 4 vCPUs, summing to 2.0 min.", "PBEsol+U search for the lowest filling of the orbitals (14 atoms, 10 k-points, spin-polarised, light settings): 37 s on 4 vCPUs (Intel Xeon Platinum 8488C).", "r²SCAN single point with independent-particle optics (14 atoms, 144 k-points, 192 bands, k·p interpolation between the k-points, spin-polarised): 2.7 min on 16 vCPUs (Intel Xeon).", "r²SCAN single point with independent-particle optics (14 atoms, 144 k-points, 1 k-point for the optics, 46 empty bands, spin-polarised): 2.7 min on 16 vCPUs (Intel Xeon).", "Together these used 2.9 vCPU-hours."]}}